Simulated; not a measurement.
{"formula": "C7H16ClNO4", "space_group": "P2_1", "property": "effective masses", "method": {"name": "r²SCAN+rVV10 without spin–orbit coupling or phonons, as the bare bands' conductivity masses, averaged over each edge's carriers at 300 K", "program": "The DFT code and BoltzTraP2 26.3.1"}, "notes": ["A carrier's mass is the harmonic mean over directions.", "The distance to the next band is the least at one k-point, among the states within 0.1 eV of the edge.", "Values are capped at 50 mₑ. A heavier mass is only rough, and the interpolation's noise can make it far too light.", "Coordinates of k are in the reciprocal axes of the conventional cell.", "The remaining notes are on the crystal's structure and ground state.", "In a crystal of molecules, the gap in r²SCAN+rVV10 was typically 35 to 45% narrower than by G₀W₀ in our tests."], "caution": "Some of these results are doubtful; see the notes after them.", "structure": {"cell": {"a": 6.918, "b": 7.233, "c": 9.313, "beta": 91.79}, "sites": [["C", "2a", 0.0257, 0, 0.3098], ["C", "2a", 0.0583, 0.6871, 0.7336], ["C", "2a", 0.1368, 0.6994, 0.2061], ["C", "2a", 0.2253, 0.0216, 0.3832], ["C", "2a", 0.2708, 0.6799, 0.7754], ["C", "2a", 0.3307, 0.8376, 0.406], ["C", "2a", 0.3408, 0.7337, 0.2654], ["H", "2a", 0.0244, 0.2429, 0.1777], ["H", "2a", 0.0363, 0.7813, 0.6429], ["H", "2a", 0.0984, 0.3597, 0.8646], ["H", "2a", 0.0694, 0.4273, 0.617], ["H", "2a", 0.0512, 0.6218, 0.2822], ["H", "2a", 0.1161, 0.9523, 0.1019], ["H", "2a", 0.1413, 0.6256, 0.1044], ["H", "2a", 0.2489, 0.7531, 0.4812], ["H", "2a", 0.3037, 0.1951, 0.5345], ["H", "2a", 0.3146, 0.1095, 0.3152], ["H", "2a", 0.3206, 0.8182, 0.8049], ["H", "2a", 0.354, 0.6288, 0.6852], ["H", "2a", 0.4261, 0.5669, 0.9339], ["H", "2a", 0.4223, 0.8158, 0.1888], ["H", "2a", 0.4694, 0.0512, 0.7893], ["H", "2a", 0.4824, 0.4388, 0.4478], ["O", "2a", 0.1966, 0.108, 0.5171], ["O", "2a", 0.2936, 0.5578, 0.8949], ["O", "2a", 0.4348, 0.5604, 0.2857], ["O", "2a", 0.4787, 0.3684, 0.538], ["N", "2a", 0.0395, 0.8797, 0.1789], ["Cl", "2a", 0.293, 0.1091, 0.9714]], "relaxed_in": "r²SCAN+rVV10", "starting_structure": "a measured one from the Crystallography Open Database"}, "values": {"electron_mass_mₑ": 1.7, "electron_masses_by_direction_mₑ": {"along a": 0.9, "along b": 1.7, "normal to the ab plane": 31}, "electron_density_of_states_mass_mₑ": 2.7, "effective_density_of_conduction_states_at_300_K_per_cm3": 1.1e+20, "conduction_bottom_at": "zone-boundary point k = (0.5, 0, −0.5)", "distance_to_the_next_conduction_band_eV": 0.38, "hole_mass_mₑ": 11, "hole_masses_by_direction_mₑ": {"along b": 5.5, "along a": 13, "normal to the ab plane": "over 50"}, "hole_density_of_states_mass_mₑ": 15, "effective_density_of_valence_states_at_300_K_per_cm3": 1.4e+21, "valence_top_at": "near k = (0.5, 0.43, −0.29)", "distance_to_the_next_valence_band_eV": 0.0}, "ground_state": {"method": "r²SCAN+rVV10", "program": "dft", "energy_above_hull_meV_per_atom": 153, "magnetic_order": "none"}, "notes_on_the_results": {"notes": ["Holes, whose edge lies at a point near k = (0.5, 0.43, −0.29): 5.48 mₑ along b, 13.3 along a and 170 normal to the ab plane, with a harmonic mean of 11.4. Their density-of-states mass, with all bands and valleys, is 14.8 mₑ. At the edge's own wavevector, the next band lies 0.02 eV lower. Among the states within 0.1 eV of the edge, that vertical distance falls to zero.", "HSE06 puts the valence top at zone-boundary point k = (0.5, 0.5, −0.5), so the holes' masses may differ from these."], "on_the_method": {"known_error": "We have no test on crystals of molecules or on bands as narrow as its holes', whose masses depend strongly on the functional, and whose real carriers often hop as small polarons."}}, "run_times": {"this_property": ["r²SCAN+rVV10 single point with band energies, 6 runs (58 atoms, 24 k-points): from 24 s (bands at 254 k-points) to 2.3 min (bands at 320 k-points) on 16 vCPUs, summing to 8.0 min.", "BoltzTraP2, band interpolation and Boltzmann transport (58 atoms, 7 bands, 520 irreducible k-points): 5 s on 4 vCPUs (AMD EPYC).", "Together these used 2.1 vCPU-hours."]}}